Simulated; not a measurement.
{"formula": "Tl2BaCeF8", "space_group": "Pmmm", "property": "orbital make-up of the electronic states", "method": {"name": "r²SCAN, with Löwdin's projections of the states", "program": "our DFT code", "known_error": "In our tests on 61 crystals, our DFT code and VASP agreed within 0.05 eV on a centre and 1 point on a share nine times in ten, but another choice of orbitals often changes a share by 10 to 60% of itself, and typically moves a centre by 0.1 eV, or by 0.3 for an early metal's d and 0.7 for a metal's p."}, "notes": ["Our DFT code projects the states on free atoms' orbitals, made orthogonal by Löwdin's method, and our own script averages over energy, so counts and shares are approximate.", "A shell's centre is the mean energy of the middle 80% of its filled states, over all its element's atoms, and its marks are the means around their 10% and 90% points. Its count includes its share of the bonds, so a formally empty shell has one too.", "What a shell has below the lowest energy that is counted, as in the 2s bands of N, O and F, is left out, so its count can be short.", "Energies are from the valence-band top, and states are counted down to −12 eV, or −17 for Tl 6s and Ba 5p. A shell may have gaps between its marks, so its centre is a mean and needn't be a level. Weight in a distant band can pull a mark far out, and the centre too.", "The shares of the highest filled and the lowest empty state are means over any states that are degenerate with them. Those within 0.3 eV can differ, since a flatter band nearby can outweigh that state.", "The rest of the states lies in shells that aren't named, such as most elements' outer s, or in no orbital, as between the atoms. Most metals' empty p shells aren't projected on, so their neighbours' counts and shares take in part of that weight.", "The empty d shell of Ba is projected on for the shares, and not for the counts.", "The d shells of Ba and Ce are wide enough to take in part of the neighbours' states, so their weight in the filled states can be too high.", "These states are calculated without spin–orbit coupling, which would split Ba 5p, Ce 4f and Tl 6p.", "The remaining notes are on the crystal's structure and ground state.", "Without spin–orbit coupling, the gap in r²SCAN of a halide of Tl or Pb is typically about 10% too narrow."], "structure": {"cell": {"a": 4.08, "b": 6.609, "c": 8.391}, "sites": [["Tl", "2q", 0, 0, 0.2472], ["Ba", "1f", 0.5, 0.5, 0], ["Ce", "1h", 0.5, 0.5, 0.5], ["F", "2m", 0, 0.2543, 0], ["F", "2n", 0, 0.3155, 0.5], ["F", "4v", 0.5, 0.2998, 0.2886]], "relaxed_in": "r²SCAN", "starting_structure": "a calculated one from the Alexandria database"}, "values": {"filled_shells": {"Tl 6s": {"electrons_per_atom": 1.9, "centre_eV": -1.85, "lower_mark_eV": -4.5, "upper_mark_eV": -0.2}, "Tl 6p": {"electrons_per_atom": 0.4, "centre_eV": -3.05, "lower_mark_eV": -4.4, "upper_mark_eV": -1.2}, "Ba 5p": {"electrons_per_atom": 5.9, "centre_eV": -9.79, "lower_mark_eV": -9.9, "upper_mark_eV": -8.4}, "Ce 5d": {"electrons_per_atom": 1.1, "centre_eV": -4.1, "lower_mark_eV": -4.5, "upper_mark_eV": -3.1}, "Ce 4f": {"electrons_per_atom": 0.8, "centre_eV": -2.77, "lower_mark_eV": -3.8, "upper_mark_eV": -1.0}, "F 2p": {"electrons_per_atom": 5.6, "centre_eV": -2.81, "lower_mark_eV": -4.2, "upper_mark_eV": -1.7}}, "shares_within_0.3_eV_of_the_valence_band_top_percent": {"Tl 6s": 54, "F 2p": 39, "Ce 4f": 2, "Tl 6p": 2, "Ba 5d": 1, "the rest": 1}, "shares_within_0.3_eV_of_the_conduction_band_bottom_percent": {"Ce 4f": 95, "F 2p": 4, "the rest": 1}, "shares_of_the_highest_filled_state_percent": {"Tl 6s": 54, "F 2p": 42, "Tl 6p": 3, "the rest": 1}, "shares_of_the_lowest_empty_state_percent": {"Ce 4f": 99}}, "ground_state": {"method": "r²SCAN", "program": "our DFT code", "energy_above_hull_meV_per_atom": 25, "magnetic_order": "none"}, "notes_on_the_results": {"notes": ["The highest energy at which Ba 5p holds most of the states is −9.53 eV, and the next band begins 0.65 eV above that."]}, "run_times": {"this_property": ["Our DFT code, r²SCAN single point with density of states, 2 runs (12 atoms, 72 k-points, 882-point k-mesh for the density of states): 31 to 35 s each on 16 vCPUs (Intel Xeon).", "Of these, the runs added for the analysis of the shells (methods run: r²SCAN) used 9.3 vCPU-minutes.", "Of these, the runs added for the analysis of the band edges (methods run: r²SCAN) used 8.3 vCPU-minutes.", "A calculation may also rest on runs that weren't added for it."]}}